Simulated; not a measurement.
{"material": "R-3m PtCoO₂(0001) on P6₃mc MoN(11-20)", "family": "joints between two conductors", "design": {"substrate": "MoN", "film": "PtCoO2", "fit": 1}, "method": "One abrupt interface between two stoichiometric slabs in vacuum, at 0 K, with the film strained to the substrate. Indices are on the axes of each space group's standard setting. Each crystal was relaxed beforehand in r²SCAN+rVV10 in VASP. The learned potential PET-MAD ranked its faces and endings, and with D3 chose the arrangement, and but for magnetic metals and some other magnets set the film's thinning and inner displacements and each slab's far face, which DFT holds as they are. r²SCAN+rVV10 in our DFT code (PAW, 480 eV, dipole correction) relaxed up to 6 Å on each side of the interface, and the same atoms of each slab alone, for up to three pairs of endings. The values are those of the pair with the highest work of separation less the cost of its two cuts, which is the potential's less what the bare slabs gain in DFT.", "check_against_measurements": {"summary": "The works were compared with published values for 30 pairs. The 6 pairs of solid elements, whose values rest on estimated surface energies, were 0.27 J/m² off (root mean square), but the 24 of a metal on a carbide, nitride or boride, mostly measured as liquid drops and then raised by 28% (the median by which the solid metals' calculated surface energies exceed their liquids' measured surface tensions), were 1.3 J/m² too high on average, and their differences hardly beat predicting none (1.15 against 1.26 J/m²). The work functions of 41 faces, nearly all of elements, were 0.31 eV off, and 0.11 eV too low on average. Works between other compounds, and the distance, are unchecked. About a fifth of the library was added after this comparison: most of its magnets, ordered alloys and semimetals, every crystal of over 24 atoms, and those with Pr, Nd or a noble gas.", "properties": {"work of separation": {"bar": "missed, with an error in a change of 1.18 J/m², against a bar of 0.45 and 1.44 for predicting no change", "least_change_taken_as_resolved": "1.45 J/m²"}, "contact potential": {"bar": "missed, with an error in a change of 0.41 eV, against a bar of 0.30 and 0.82 for predicting no change", "least_change_taken_as_resolved": "0.45 eV"}}}, "warnings": ["Nothing tests how far the two crystals would react in time, or whether this interface could be grown. Other faces, endings or oxygen contents can give very different values."], "substrate": {"formula": "MoN", "space_group": "P6_3mc", "lattice_lengths_A": [5.733, 5.733, 5.637], "face": "(11-20)", "cells_in_the_ending": 1, "outer_planes_before_relaxing": "Mo₄N₄, Mo₄N₄ at 1.5 Å, Mo₄N₄ at 3.0 Å", "on_the_relaxed_bare_face": "each element's outermost atom lies at a depth of 0.0 Å for N and 0.1 Å for Mo", "bare_work_function_eV": 4.11}, "film": {"formula": "PtCoO2", "space_group": "R-3m", "lattice_lengths_A": [2.815, 2.815, 17.819], "face": "(0001)", "cells_in_the_ending": 1, "outer_planes_before_relaxing": "Pt, O at 2.0 Å, Co at 3.0 Å", "on_the_relaxed_bare_face": "each element's outermost atom lies at a depth of 0.0 Å for Pt, 2.0 Å for O and 3.0 Å for Co", "note": "The lattice lengths are the unstrained crystal's, and the bare levels the strained film's.", "bare_work_function_eV": 5.16}, "fit": "8 cells of PtCoO₂(0001) on 1 of MoN(11-20), with [1-210] along [0001], in 56.0 Å² and 144 atoms; the film is strained by +1.8% and +0.1% in the plane and −0.1% along its normal", "values": {"work_of_separation_J_per_m2": 5.42, "shortest_distance_across_A": 2.04, "contact_potential_eV": 1.05}, "standard_errors": {"work_of_separation_J_per_m2": 0.01, "contact_potential_eV": 0.01}, "definitions": {"work_of_separation_J_per_m2": "The energy to part the interface into two relaxed slabs, with the film still strained.", "shortest_distance_across_A": "The shortest distance between an atom of the substrate and one of the film.", "contact_potential_eV": "The film's work function less the substrate's, on the bare faces that join.", "standard_errors": "Rough allowances for tied endings, a field in a slab, charge in r²SCAN's bands or a semimetal's gap on the k-mesh. They aren't statistical, and leave out the method's own error."}, "search": ["the learned potential PET-MAD, with D3's dispersion, relaxed 64 placings of 6 pairs of endings, and has a work of separation of 5.17 J/m² for this one", "MoN ends, before relaxing and in one cell of its face, in Mo₄N₄, Mo₄N₄ at 1.5 Å, Mo₄N₄ at 3.0 Å", "PtCoO₂ ends, before relaxing and in one cell of its face, in Pt, O at 2.0 Å, Co at 3.0 Å"], "other_endings": ["in the same DFT with MoN ending in Mo₄N₄, Mo₄N₄ at 1.4 Å, Mo₄N₄ at 2.9 Å, which ranks 0.06 J/m² behind: contact potential +1.02 eV and work of separation 5.39 J/m², with a bare work function of 4.14 eV for MoN and Pt–N nearest across (its joined cell's furthest atom, of Pt, moved 0.47 Å)", "in the same DFT with MoN ending in Mo₂N₂, Mo₄N₄ at 1.5 Å, Mo₄N₄ at 3.0 Å (the cut goes through a plane of Mo₄N₄, and leaves it partly filled, with Mo₂N₂), which ranks 1.24 J/m² behind: contact potential +0.85 eV and work of separation 4.28 J/m², with a bare work function of 4.31 eV for MoN and Pt–N nearest across (its joined cell's furthest atom, of Pt, moved 1.11 Å; less sure, for the start of a reaction or of mixing)", "another pair of endings ties with the first, in this ranking or in the potential's alone, so its values could have come first"], "bonding": "shortest distance across 2.04 Å (Pt–N, the film's atom first); contacts within 1.17 times their covalent radii and 0.7 Å of both atoms' shortest: Pt–N 7.1 per nm² at 2.04–2.06 Å, Pt–Mo 17.9 per nm² at 2.49–2.93 Å", "structure": {"cell_A": [[5.637, 0.0, 0.0], [0.0, 9.93, 0.0], [0.0, 0.0, 38.4]], "symbols": "Mo Mo Mo Mo N N N N Mo Mo N N N N Mo Mo Mo Mo Mo Mo N N N N Mo Mo N N N N Mo Mo Mo Mo Mo Mo N N N N Mo Mo N N N N Mo Mo Mo Mo Mo Mo N N N N Mo Mo N N N N Mo Mo Mo Mo Mo Mo N N N N Mo Mo N N N N Mo Mo O Co O Pt O Co O Pt O Co O Pt O Co O Pt O Co O Pt O Co O Pt O Co O Pt O Co O Pt O Co O Pt O Co O Pt O Co O Pt O Co O Pt O Co O Pt O Co O Pt O Co O Pt O Co O Pt", "substrate_atoms": 80, "positions_from_the_learned_potential_A": [[2.81, 4.91, 7.12], [5.63, 5.02, 7.12], [5.63, 9.92, 7.14], [2.82, 0.0, 7.14], [1.37, 8.41, 6.91], [4.19, 1.51, 6.91], [1.42, 3.44, 6.91], [4.24, 6.48, 6.91], [2.83, 7.45, 8.01], [0.01, 2.47, 8.0], [4.28, 4.1, 8.33], [1.46, 5.82, 8.33], [4.22, 9.06, 8.34], [1.4, 0.86, 8.34], [2.82, 2.51, 8.38], [0.0, 7.42, 8.38], [2.83, 0.03, 9.79], [0.01, 9.9, 9.78], [5.63, 5.07, 9.78], [2.81, 4.86, 9.78], [1.28, 3.29, 9.72], [4.1, 6.63, 9.73], [1.48, 8.26, 9.72], [4.3, 1.67, 9.73], [2.82, 2.52, 11.04], [5.64, 7.41, 11.04], [4.27, 9.11, 11.2], [1.45, 0.82, 11.2], [4.26, 4.14, 11.18], [1.44, 5.79, 11.18], [2.82, 7.51, 11.28], [5.64, 2.42, 11.28], [2.79, 4.97, 12.62], [5.61, 4.97, 12.62], [0.01, 0.13, 12.62], [2.83, 9.8, 12.62], [1.28, 8.28, 12.62], [4.1, 1.66, 12.62], [1.46, 3.31, 12.62], [4.27, 6.62, 12.62], [2.83, 7.51, 13.94], [0.01, 2.42, 13.94], [4.27, 4.14, 14.06], [1.46, 5.79, 14.06], [4.27, 9.1, 14.06], [1.46, 0.83, 14.06], [2.83, 2.55, 14.17], [0.01, 7.38, 14.17], [2.83, 9.84, 15.52], [0.01, 0.08, 15.52], [0.01, 5.11, 15.48], [2.82, 4.83, 15.5], [1.28, 3.32, 15.47], [4.1, 6.62, 15.47], [1.4, 8.28, 15.47], [4.22, 1.64, 15.47], [2.81, 2.58, 16.83], [5.63, 7.36, 16.84], [4.3, 9.08, 16.91], [1.48, 0.85, 16.9], [4.31, 4.11, 16.88], [1.48, 5.82, 16.89], [2.81, 7.56, 16.96], [5.62, 2.37, 16.94], [2.83, 4.87, 18.31], [0.01, 5.04, 18.37], [0.01, 0.1, 18.36], [2.83, 9.81, 18.32], [1.33, 8.31, 18.3], [4.1, 1.63, 18.31], [1.39, 3.34, 18.28], [4.16, 6.59, 18.3], [2.81, 7.52, 19.68], [5.64, 2.43, 19.56], [4.24, 4.1, 19.67], [1.51, 5.84, 19.67], [4.25, 9.05, 19.67], [1.52, 0.91, 19.66], [2.8, 2.58, 19.77], [0.01, 7.34, 19.61], [0.71, 7.08, 31.49], [4.93, 6.25, 30.63], [3.53, 5.42, 29.64], [3.52, 5.41, 27.67], [3.52, 5.43, 25.67], [0.7, 7.05, 24.73], [4.93, 6.22, 23.8], [4.59, 6.54, 21.73], [4.93, 4.6, 31.49], [3.53, 3.77, 30.63], [2.12, 2.93, 29.64], [2.11, 2.93, 27.67], [2.12, 2.92, 25.67], [4.93, 4.58, 24.73], [3.54, 3.79, 23.73], [3.83, 4.06, 21.69], [3.53, 7.08, 31.49], [2.12, 6.25, 30.63], [0.71, 5.42, 29.64], [0.7, 5.41, 27.67], [0.71, 5.4, 25.68], [3.52, 7.06, 24.7], [2.08, 6.18, 23.73], [1.83, 5.9, 21.69], [2.12, 4.6, 31.49], [0.71, 3.77, 30.63], [4.94, 2.93, 29.64], [4.93, 2.93, 27.67], [4.92, 2.92, 25.67], [2.11, 4.57, 24.73], [0.71, 3.74, 23.8], [1.02, 3.43, 21.73], [0.71, 2.12, 31.49], [4.93, 1.29, 30.63], [3.53, 0.45, 29.64], [3.52, 0.45, 27.67], [3.52, 0.46, 25.67], [0.7, 2.09, 24.73], [4.93, 1.25, 23.8], [4.61, 1.57, 21.73], [4.93, 9.57, 31.49], [3.53, 8.73, 30.63], [2.12, 7.9, 29.64], [2.11, 7.89, 27.67], [2.12, 7.89, 25.66], [4.93, 9.54, 24.73], [3.54, 8.76, 23.72], [3.82, 9.03, 21.68], [3.53, 2.12, 31.49], [2.12, 1.29, 30.63], [0.71, 0.45, 29.64], [0.7, 0.45, 27.67], [0.71, 0.44, 25.68], [3.52, 2.09, 24.7], [2.08, 1.22, 23.73], [1.83, 0.94, 21.69], [2.12, 9.57, 31.49], [0.71, 8.73, 30.63], [4.94, 7.9, 29.64], [4.93, 7.89, 27.67], [4.92, 7.89, 25.67], [2.12, 9.54, 24.73], [0.72, 8.71, 23.8], [1.03, 8.39, 21.72]], "relaxed_positions_A": [[2.81, 4.91, 7.12], [5.63, 5.02, 7.12], [5.63, 9.92, 7.14], [2.82, 0.0, 7.14], [1.37, 8.41, 6.91], [4.19, 1.51, 6.91], [1.42, 3.44, 6.91], [4.24, 6.48, 6.91], [2.83, 7.45, 8.01], [0.01, 2.47, 8.0], [4.28, 4.1, 8.33], [1.46, 5.82, 8.33], [4.22, 9.06, 8.34], [1.4, 0.86, 8.34], [2.82, 2.51, 8.38], [0.0, 7.42, 8.38], [2.83, 0.03, 9.79], [0.01, 9.9, 9.78], [5.63, 5.07, 9.78], [2.81, 4.86, 9.78], [1.28, 3.29, 9.72], [4.1, 6.63, 9.73], [1.48, 8.26, 9.72], [4.3, 1.67, 9.73], [2.82, 2.52, 11.04], [5.64, 7.41, 11.04], [4.27, 9.11, 11.2], [1.45, 0.82, 11.2], [4.26, 4.14, 11.18], [1.44, 5.79, 11.18], [2.82, 7.51, 11.28], [5.64, 2.42, 11.28], [2.79, 4.97, 12.62], [5.61, 4.97, 12.62], [0.01, 0.13, 12.62], [2.83, 9.8, 12.62], [1.28, 8.28, 12.62], [4.1, 1.66, 12.62], [1.46, 3.31, 12.62], [4.27, 6.62, 12.62], [2.83, 7.51, 13.94], [0.01, 2.42, 13.94], [4.27, 4.14, 14.06], [1.46, 5.79, 14.06], [4.27, 9.1, 14.06], [1.46, 0.83, 14.06], [2.83, 2.55, 14.17], [0.01, 7.38, 14.17], [2.78, 9.9, 15.51], [-0.04, 0.04, 15.5], [0.01, 5.1, 15.5], [2.83, 4.83, 15.53], [1.28, 3.32, 15.47], [4.09, 6.62, 15.48], [1.43, 8.28, 15.46], [4.24, 1.65, 15.45], [2.83, 2.54, 16.84], [5.65, 7.38, 16.8], [4.3, 9.09, 16.92], [1.47, 0.85, 16.92], [4.32, 4.1, 16.91], [1.48, 5.83, 16.91], [2.84, 7.56, 16.99], [5.64, 2.37, 16.92], [2.83, 4.87, 18.3], [0.01, 5.04, 18.37], [0.02, 0.1, 18.37], [2.84, 9.81, 18.31], [1.31, 8.33, 18.31], [4.1, 1.62, 18.32], [1.38, 3.34, 18.28], [4.16, 6.6, 18.3], [2.82, 7.56, 19.66], [5.66, 2.36, 19.54], [4.27, 4.09, 19.69], [1.53, 5.85, 19.71], [4.27, 9.03, 19.68], [1.53, 0.92, 19.69], [2.83, 2.64, 19.7], [0.03, 7.26, 19.57], [0.75, 7.09, 31.52], [4.98, 6.26, 30.66], [3.57, 5.43, 29.67], [3.56, 5.42, 27.7], [3.56, 5.43, 25.7], [0.74, 7.06, 24.75], [4.97, 6.22, 23.83], [4.64, 6.57, 21.73], [4.98, 4.61, 31.52], [3.57, 3.78, 30.66], [2.16, 2.94, 29.67], [2.15, 2.94, 27.7], [2.16, 2.93, 25.69], [4.98, 4.59, 24.76], [3.58, 3.79, 23.75], [3.86, 4.07, 21.71], [3.57, 7.09, 31.52], [2.16, 6.26, 30.66], [0.75, 5.43, 29.67], [0.75, 5.42, 27.7], [0.75, 5.41, 25.71], [3.57, 7.06, 24.73], [2.13, 6.19, 23.76], [1.89, 5.91, 21.72], [2.16, 4.61, 31.52], [0.75, 3.78, 30.66], [4.98, 2.94, 29.67], [4.97, 2.94, 27.7], [4.96, 2.93, 25.7], [2.15, 4.58, 24.75], [0.75, 3.75, 23.82], [1.04, 3.42, 21.71], [0.75, 2.13, 31.52], [4.98, 1.29, 30.66], [3.57, 0.46, 29.67], [3.56, 0.45, 27.7], [3.56, 0.47, 25.7], [0.74, 2.1, 24.75], [4.97, 1.26, 23.82], [4.65, 1.59, 21.72], [4.98, 9.57, 31.52], [3.57, 8.74, 30.66], [2.16, 7.91, 29.67], [2.15, 7.9, 27.7], [2.16, 7.9, 25.69], [4.97, 9.55, 24.76], [3.58, 8.76, 23.75], [3.85, 9.03, 21.7], [3.57, 2.13, 31.52], [2.16, 1.29, 30.66], [0.75, 0.46, 29.67], [0.75, 0.45, 27.7], [0.75, 0.45, 25.71], [3.57, 2.1, 24.73], [2.12, 1.23, 23.76], [1.88, 0.96, 21.7], [2.16, 9.57, 31.52], [0.75, 8.74, 30.66], [4.98, 7.91, 29.67], [4.97, 7.9, 27.7], [4.96, 7.9, 25.7], [2.15, 9.55, 24.75], [0.75, 8.71, 23.82], [1.06, 8.38, 21.71]], "largest_force_eV_per_A": 0.078}, "run_times": ["structure search with the learned potential PET-MAD and D3 (144 atoms): 356 s on 16 vCPUs (Intel Xeon).", "r²SCAN+rVV10 relaxation of a slab in our DFT code, 7 runs (64 to 144 atoms): 59 to 2,469 s each on 16 vCPUs (AMD EPYC, Intel Xeon).", "r²SCAN+rVV10 single point of a slab in our DFT code, 7 runs (64 to 144 atoms): 76 to 682 s each on 16 vCPUs (AMD EPYC, Intel Xeon)."]}